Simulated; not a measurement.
{"series": "Responses to fields and strains: HfO2 with n Ca on cation sites and n anion vacancies, in a cell of 32 formula units, stress-free", "what_changes": "the number n", "about": "These values are gathered from the members' own records, and the series may have further members that aren't given here. A pair of members is compared in the methods that have both. The methods disagree on it if two put it in opposite orders, each by more than any stated margin, and it's otherwise too close to tell if one is within that margin. Signs are counted likewise. A percentage is null where the mean size is within the margin. Agreement between methods doesn't show that they're right.", "quantities": [{"quantity": "the polar phase's mean static permittivity", "methods_and_checks": ["DFT, for one domain at 0 K, from structures that the learned potential PET-MAD proposed. Each functional has its own relaxations. Against measurements, the static permittivity of stress-free cells in r²SCAN+rVV10 had errors of −31 to +145% (8 values) in HfO2 and its alloys and −11 to +27% (6 values) in ZrO2 and its alloys."], "members": [{"member": "n = 0 (Hf32O64)", "r²SCAN+rVV10": 20.9, "r²SCAN": 21.6, "PBEsol": 22.3, "LDA": 21.1, "HSE06": 20.8}, {"member": "n = 1 (Hf31CaO63)", "r²SCAN+rVV10": 20.8, "r²SCAN": 21.5, "PBEsol": 22.2, "LDA": 21.0, "HSE06": 20.8}, {"member": "n = 2 (Hf30Ca2O62)", "r²SCAN+rVV10": 20.7, "r²SCAN": 21.3, "PBEsol": 22.0, "LDA": 20.9, "HSE06": 20.7}, {"member": "n = 3 (Hf29Ca3O61)", "note": "In every method the polar cell lies 32 to 35% of the way from the pure phase to the tetragonal phase, so its piezoelectric constants can be far from an undistorted one's. Of two searches for the stress-free polar phase, before any neutral vacancy was added, the less distorted cell was kept, which lay 32% of the way to another phase or variant. The other, at 37%, was 10 meV per formula unit lower in r²SCAN+rVV10. The polar phase's ions don't respond linearly to fields of ±1 MV/cm in r²SCAN+rVV10, so its linear values may hold only for much smaller ones.", "r²SCAN+rVV10": 24.8, "r²SCAN": 24.7, "PBEsol": 26.1, "HSE06": 25.8}], "agreement": {"margin": 0.2, "all methods": {"on_each_member's_sign": {"agree": 4, "disagree": 0}, "on_each_pair's_order": {"agree": 3, "disagree": 0, "too_close_to_tell": 3}}, "r²SCAN against r²SCAN+rVV10": {"on_each_member's_sign": {"agree": 4, "disagree": 0}, "on_each_pair's_order": {"agree": 3, "disagree": 0, "too_close_to_tell": 3}, "mean_difference": 0.475, "mean_absolute_difference_as_percent_of_the_mean_size": 2.4, "mean_absolute_difference_in_changes_between_members_as_percent_of_their_mean_size": 20.2}, "PBEsol against r²SCAN+rVV10": {"on_each_member's_sign": {"agree": 4, "disagree": 0}, "on_each_pair's_order": {"agree": 3, "disagree": 0, "too_close_to_tell": 3}, "mean_difference": 1.35, "mean_absolute_difference_as_percent_of_the_mean_size": 6.2, "mean_absolute_difference_in_changes_between_members_as_percent_of_their_mean_size": 3.2}, "HSE06 against r²SCAN+rVV10": {"on_each_member's_sign": {"agree": 4, "disagree": 0}, "on_each_pair's_order": {"agree": 3, "disagree": 0, "too_close_to_tell": 3}, "mean_difference": 0.225, "mean_absolute_difference_as_percent_of_the_mean_size": 1.3, "mean_absolute_difference_in_changes_between_members_as_percent_of_their_mean_size": 26.6}, "LDA against r²SCAN+rVV10": {"on_each_member's_sign": {"agree": 3, "disagree": 0}, "on_each_pair's_order": {"agree": 0, "disagree": 0, "too_close_to_tell": 3}, "mean_difference": 0.2, "mean_absolute_difference_as_percent_of_the_mean_size": 1.0, "mean_absolute_difference_in_changes_between_members_as_percent_of_their_mean_size": null}}}, {"quantity": "the polar phase's e33, in C/m²", "methods_and_checks": ["DFT, for one domain at 0 K, from structures that the learned potential PET-MAD proposed. Each functional has its own relaxations. Signs are for an axis along the polarisation, as counted from the fluorite structure. This quantity wasn't checked against measurements in HfO2 or ZrO2."], "members": [{"member": "n = 0 (Hf32O64)", "r²SCAN+rVV10": -1.4, "r²SCAN": -1.27, "PBEsol": -1.34, "LDA": -1.47, "HSE06": -1.3}, {"member": "n = 1 (Hf31CaO63)", "r²SCAN+rVV10": -1.3, "r²SCAN": -1.17, "PBEsol": -1.22, "LDA": -1.36, "HSE06": -1.17}, {"member": "n = 2 (Hf30Ca2O62)", "r²SCAN": -1.06, "PBEsol": -1.11, "LDA": -1.24, "HSE06": -1.03}, {"member": "n = 3 (Hf29Ca3O61)", "note": "In every method the polar cell lies 32 to 35% of the way from the pure phase to the tetragonal phase, so its piezoelectric constants can be far from an undistorted one's. Of two searches for the stress-free polar phase, before any neutral vacancy was added, the less distorted cell was kept, which lay 32% of the way to another phase or variant. The other, at 37%, was 10 meV per formula unit lower in r²SCAN+rVV10. The polar phase's ions don't respond linearly to fields of ±1 MV/cm in r²SCAN+rVV10, so its linear values may hold only for much smaller ones.", "r²SCAN": -0.45, "PBEsol": -0.33, "HSE06": -0.32}]}, {"quantity": "the polar phase's d33 with its plane clamped, in pm/V", "methods_and_checks": ["DFT, for one domain at 0 K, from structures that the learned potential PET-MAD proposed. Each functional has its own relaxations. Signs are for an axis along the polarisation, as counted from the fluorite structure. This quantity wasn't checked against measurements in HfO2 or ZrO2."], "members": [{"member": "n = 0 (Hf32O64)", "r²SCAN+rVV10": -3.42, "r²SCAN": -3.1, "PBEsol": -3.42, "LDA": -3.64, "HSE06": -3.11}, {"member": "n = 1 (Hf31CaO63)", "r²SCAN+rVV10": -3.27, "r²SCAN": -2.94, "PBEsol": -3.22, "LDA": -3.44, "HSE06": -2.9}, {"member": "n = 2 (Hf30Ca2O62)", "r²SCAN": -2.74, "PBEsol": -3.0, "LDA": -3.23, "HSE06": -2.64}, {"member": "n = 3 (Hf29Ca3O61)", "note": "In every method the polar cell lies 32 to 35% of the way from the pure phase to the tetragonal phase, so its piezoelectric constants can be far from an undistorted one's. Of two searches for the stress-free polar phase, before any neutral vacancy was added, the less distorted cell was kept, which lay 32% of the way to another phase or variant. The other, at 37%, was 10 meV per formula unit lower in r²SCAN+rVV10. The polar phase's ions don't respond linearly to fields of ±1 MV/cm in r²SCAN+rVV10, so its linear values may hold only for much smaller ones.", "r²SCAN": -0.72, "PBEsol": -0.19, "HSE06": 0.1}]}, {"quantity": "the tetragonal phase's mean static permittivity", "methods_and_checks": ["DFT, for one domain at 0 K, from structures that the learned potential PET-MAD proposed. Each functional has its own relaxations. Against measurements, the static permittivity of stress-free cells in r²SCAN+rVV10 had errors of −31 to +145% (8 values) in HfO2 and its alloys and −11 to +27% (6 values) in ZrO2 and its alloys."], "members": [{"member": "n = 0 (Hf32O64)", "r²SCAN+rVV10": 79.6, "r²SCAN": 122.1, "PBEsol": 85.4, "LDA": 56.2, "HSE06": 81.3}, {"member": "n = 1 (Hf31CaO63)", "note": "In r²SCAN and HSE06 the tetragonal cell has distorted with the cell's own period, and only 44 to 48% of the Hf and Zr that could have eight bonds keep them. That can halve its permittivity. The other methods are in a less distorted form. The tetragonal phase's ions don't respond linearly to fields of ±1 MV/cm in r²SCAN+rVV10, so its linear values may hold only for much smaller ones. The tetragonal phase's atoms moved further after its cell was relaxed, which leaves a stress of 1.3 GPa in r²SCAN.", "r²SCAN+rVV10": 61.4, "r²SCAN": 34.6, "PBEsol": 66.7, "LDA": 58.1, "HSE06": 32.0}, {"member": "n = 2 (Hf30Ca2O62)", "note": "In every method the tetragonal cell has distorted with the cell's own period, and only 36 to 49% of the Hf and Zr that could have eight bonds keep them. That can halve its permittivity.", "r²SCAN+rVV10": 27.8, "r²SCAN": 29.8, "PBEsol": 28.9, "LDA": 27.9, "HSE06": 30.1}, {"member": "n = 3 (Hf29Ca3O61)", "note": "In r²SCAN+rVV10 it's nearer to the cubic phase than to the tetragonal one. In every method the tetragonal cell has distorted with the cell's own period, and only 22 to 33% of the Hf and Zr that could have eight bonds keep them. That can halve its permittivity. In r²SCAN+rVV10 the tetragonal cell would deform if it were wholly free, so its permittivity is only that of a held cell. The other methods weren't tested for that.", "PBEsol": 25.1, "LDA": 25.9, "HSE06": 23.4}]}, {"quantity": "the monoclinic phase's mean static permittivity", "methods_and_checks": ["DFT, for one domain at 0 K, from structures that the learned potential PET-MAD proposed. Each functional has its own relaxations. Against measurements, the static permittivity of stress-free cells in r²SCAN+rVV10 had errors of −31 to +145% (8 values) in HfO2 and its alloys and −11 to +27% (6 values) in ZrO2 and its alloys."], "members": [{"member": "n = 0 (Hf32O64)", "r²SCAN+rVV10": 17.3, "r²SCAN": 17.6, "PBEsol": 18.2, "LDA": 17.5, "HSE06": 17.0}, {"member": "n = 1 (Hf31CaO63)", "r²SCAN+rVV10": 17.1, "r²SCAN": 17.5, "PBEsol": 18.0, "LDA": 17.2, "HSE06": 16.8}, {"member": "n = 2 (Hf30Ca2O62)", "r²SCAN+rVV10": 16.9, "r²SCAN": 17.3, "PBEsol": 17.8, "LDA": 16.9, "HSE06": 16.8}, {"member": "n = 3 (Hf29Ca3O61)", "r²SCAN+rVV10": 16.5, "r²SCAN": 16.9, "PBEsol": 17.5, "LDA": 16.6, "HSE06": 16.4}], "agreement": {"margin": 0.2, "all methods": {"on_each_member's_sign": {"agree": 4, "disagree": 0}, "on_each_pair's_order": {"agree": 3, "disagree": 0, "too_close_to_tell": 3}}, "r²SCAN against r²SCAN+rVV10": {"on_each_member's_sign": {"agree": 4, "disagree": 0}, "on_each_pair's_order": {"agree": 4, "disagree": 0, "too_close_to_tell": 2}, "mean_difference": 0.375, "mean_absolute_difference_as_percent_of_the_mean_size": 2.2, "mean_absolute_difference_in_changes_between_members_as_percent_of_their_mean_size": 11.5}, "PBEsol against r²SCAN+rVV10": {"on_each_member's_sign": {"agree": 4, "disagree": 0}, "on_each_pair's_order": {"agree": 4, "disagree": 0, "too_close_to_tell": 2}, "mean_difference": 0.925, "mean_absolute_difference_as_percent_of_the_mean_size": 5.5, "mean_absolute_difference_in_changes_between_members_as_percent_of_their_mean_size": 11.5}, "LDA against r²SCAN+rVV10": {"on_each_member's_sign": {"agree": 4, "disagree": 0}, "on_each_pair's_order": {"agree": 4, "disagree": 0, "too_close_to_tell": 2}, "mean_difference": 0.1, "mean_absolute_difference_as_percent_of_the_mean_size": 0.6, "mean_absolute_difference_in_changes_between_members_as_percent_of_their_mean_size": 23.1}, "HSE06 against r²SCAN+rVV10": {"on_each_member's_sign": {"agree": 4, "disagree": 0}, "on_each_pair's_order": {"agree": 3, "disagree": 0, "too_close_to_tell": 3}, "mean_difference": -0.2, "mean_absolute_difference_as_percent_of_the_mean_size": 1.2, "mean_absolute_difference_in_changes_between_members_as_percent_of_their_mean_size": 30.8}}}]}